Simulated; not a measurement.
{"material": "amorphous Sc₂Sn₂O₇ on Si", "family": "amorphous insulators on silicon, germanium and other cubic channels", "design": {"channel": "Si", "host": "Sc", "guest": "Sn", "share": 0.5, "nitrogen": 0}, "what": "one cell of amorphous Sc₂Sn₂O₇", "formula": "Sc20Sn20O70", "method": "Quenched from the melt with the learned potential PET-MAD, which also gave the vibrations, and relaxed with its cell in r²SCAN (our DFT code). The gap with vibrations is from one snapshot, so its difference from the gap at rest is noisy. A gap is at Γ. It passes over one filled level for every 20 anions, and up to as many empty ones that are spread over fewer than ten atoms. The optical permittivity is from r²SCAN in VASP.", "check_against_measurements": {"summary": "This method failed its check, against internal photoemission from one group on 12 channels and photoemission from seven groups on silicon. Between channels, a change in the insulator's conduction edge over the channel's valence edge was 0.68 eV off (root mean square), where 0.5 was allowed and predicting no change gives 0.70. A change of insulator was 0.69 eV off for electrons, against 0.64, and 0.87 for holes, against 0.92. Without silica, both were about twice as far off as predicting no change. Against internal photoemission, the conduction edges of insulators other than silica lay 0.5 eV too low on silicon, on average, and 0.5 eV too high on germanium. Barriers for holes were 0.7 eV too high on average, and Al₂O₃'s and HfO₂'s on silicon 0.9 to 2.3 eV too high. Nine of the alloy channels weren't compared, SiGe among them. The channel's gap, which the barrier for electrons subtracts, is unchecked, as are the density, the permittivity and the bonds.", "properties": {}}, "caveats": ["By our own rule, a cell is partly crystallised if its cations' strongest Bragg peak is over half a perfect crystal's. Glassy ones have 0.15 to 0.4 of it, and some lie between.", "The hybrid's gaps of these glasses can miss those of real films by about 2 eV either way. Silica's is 9.9 eV against a measured 8.9 (Afanas'ev and Stesmans, 2000)."], "quench_ps": 14.7, "partly_crystallised": false, "density_g_cm3": 4.985, "optical_permittivity_zz": 3.947, "gap_ev": {"r2scan": 2.793, "hse06": 3.792, "dielectric_dependent_pbe0": 4.563, "dielectric_dependent_pbe0_with_vibrations": 4.204}, "cations": {"Sc": {"anions_around": 5.85, "median_bond_angstrom": 2.115}, "Sn": {"anions_around": 5.75, "median_bond_angstrom": 2.062}}, "largest_force_left_ev_angstrom": 0.032, "structure_from_learned_potential": {"lattice_angstrom": [[11.379, 0.0, 0.0], [0.0, 11.379, 0.0], [0.0, 0.0, 11.379]], "sites_fractional": [["Sc", 0.0127, 0.7023, 0.9016], ["O", 0.4211, 0.1619, 0.7001], ["O", 0.0661, 0.7817, 0.2711], ["Sn", 0.4912, 0.6226, 0.8479], ["O", 0.1573, 0.6073, 0.8423], ["Sn", 0.7344, 0.0299, 0.9799], ["O", 0.2096, 0.9594, 0.6901], ["O", 0.3507, 0.3158, 0.3334], ["Sn", 0.7364, 0.6957, 0.9195], ["O", 0.0121, 0.0429, 0.544], ["O", 0.2774, 0.9737, 0.2071], ["O", 0.9614, 0.2721, 0.5354], ["O", 0.4014, 0.3641, 0.5599], ["Sn", 0.202, 0.5481, 0.0009], ["O", 0.7742, 0.0582, 0.5706], ["Sc", 0.1269, 0.6341, 0.3463], ["O", 0.8394, 0.5024, 0.5973], ["Sn", 0.408, 0.3421, 0.7348], ["O", 0.0231, 0.5436, 0.234], ["O", 0.3754, 0.1986, 0.1226], ["Sn", 0.1866, 0.8377, 0.151], ["O", 0.4767, 0.1159, 0.3464], ["O", 0.5768, 0.7373, 0.4679], ["Sn", 0.6376, 0.3592, 0.9678], ["O", 0.0891, 0.3594, 0.3791], ["Sc", 0.5627, 0.0353, 0.4955], ["O", 0.1919, 0.2314, 0.5858], ["Sc", 0.7616, 0.919, 0.7107], ["O", 0.0693, 0.4312, 0.0197], ["Sn", 0.2977, 0.0796, 0.6007], ["O", 0.871, 0.6974, 0.0348], ["O", 0.5133, 0.7666, 0.2543], ["Sn", 0.0892, 0.3823, 0.1967], ["Sc", 0.9166, 0.7014, 0.2057], ["Sn", 0.315, 0.1243, 0.2748], ["O", 0.6019, 0.9317, 0.6384], ["Sc", 0.1193, 0.3377, 0.7192], ["Sc", 0.9689, 0.3037, 0.9385], ["O", 0.5652, 0.7174, 0.9873], ["O", 0.8375, 0.8472, 0.3112], ["O", 0.0271, 0.193, 0.7898], ["O", 0.2622, 0.3146, 0.8324], ["Sc", 0.0465, 0.0375, 0.8971], ["O", 0.3179, 0.8266, 0.018], ["O", 0.2926, 0.7072, 0.2263], ["Sn", 0.4332, 0.7082, 0.1114], ["Sc", 0.2458, 0.3996, 0.4759], ["O", 0.984, 0.0772, 0.3184], ["O", 0.0934, 0.7254, 0.6455], ["O", 0.5726, 0.3217, 0.7959], ["Sc", 0.2777, 0.1948, 0.9688], ["Sc", 0.6091, 0.0897, 0.2194], ["O", 0.6506, 0.9664, 0.3647], ["Sc", 0.039, 0.8965, 0.6549], ["O", 0.8999, 0.0914, 0.0042], ["O", 0.18, 0.4717, 0.6213], ["Sc", 0.6401, 0.187, 0.7015], ["O", 0.3717, 0.5947, 0.9849], ["O", 0.5496, 0.4923, 0.4156], ["O", 0.8748, 0.8216, 0.6106], ["O", 0.3646, 0.6921, 0.5494], ["Sn", 0.9077, 0.1494, 0.6563], ["Sn", 0.6695, 0.7946, 0.3284], ["O", 0.6498, 0.9595, 0.1117], ["O", 0.8036, 0.346, 0.9196], ["O", 0.5959, 0.2091, 0.5277], ["O", 0.1068, 0.1857, 0.004], ["O", 0.7085, 0.4377, 0.1133], ["Sn", 0.0235, 0.1066, 0.149], ["Sc", 0.9161, 0.4362, 0.4564], ["O", 0.9846, 0.4152, 0.7962], ["O", 0.4666, 0.3698, 0.9986], ["O", 0.4833, 0.5421, 0.2016], ["O", 0.9487, 0.2782, 0.1496], ["O", 0.6927, 0.072, 0.8184], ["Sn", 0.418, 0.3732, 0.1671], ["O", 0.2485, 0.0424, 0.9026], ["Sc", 0.9296, 0.6575, 0.6122], ["Sc", 0.8176, 0.4462, 0.7627], ["O", 0.7629, 0.1387, 0.2842], ["Sc", 0.7788, 0.2877, 0.1963], ["O", 0.9944, 0.5988, 0.457], ["Sc", 0.8339, 0.0102, 0.3945], ["O", 0.2539, 0.4393, 0.1394], ["O", 0.9264, 0.998, 0.7599], ["O", 0.792, 0.4029, 0.3356], ["O", 0.6702, 0.195, 0.0616], ["Sn", 0.5089, 0.3162, 0.4259], ["O", 0.3925, 0.5185, 0.7499], ["O", 0.2344, 0.0863, 0.4291], ["Sn", 0.4898, 0.7976, 0.6165], ["O", 0.1548, 0.2051, 0.2328], ["O", 0.6552, 0.5317, 0.879], ["O", 0.5748, 0.3155, 0.2559], ["O", 0.8687, 0.6404, 0.8028], ["Sn", 0.6524, 0.4983, 0.2694], ["O", 0.0866, 0.8584, 0.8523], ["O", 0.2728, 0.5483, 0.3971], ["Sc", 0.4269, 0.6419, 0.386], ["O", 0.7454, 0.6456, 0.2653], ["O", 0.408, 0.9539, 0.5392], ["Sc", 0.2414, 0.6271, 0.6764], ["O", 0.7889, 0.2733, 0.6986], ["O", 0.0675, 0.9521, 0.0749], ["O", 0.1114, 0.6929, 0.0537], ["Sn", 0.0791, 0.1758, 0.4374], ["O", 0.5958, 0.7135, 0.7391], ["O", 0.3674, 0.7626, 0.7705], ["Sn", 0.2659, 0.8778, 0.8535], ["O", 0.7626, 0.8669, 0.8881]]}, "structure_after_r2scan": {"lattice_angstrom": [[11.369, 0.063, -0.233], [0.063, 11.339, 0.169], [-0.233, 0.169, 11.36]], "sites_fractional": [["Sc", 0.007, 0.7029, 0.905], ["O", 0.4206, 0.1639, 0.7137], ["O", 0.0674, 0.7796, 0.2654], ["Sn", 0.487, 0.6236, 0.8542], ["O", 0.149, 0.6068, 0.835], ["Sn", 0.742, 0.0299, 0.9807], ["O", 0.2118, 0.9608, 0.6874], ["O", 0.3559, 0.3088, 0.341], ["Sn", 0.734, 0.6945, 0.918], ["O", 0.0014, 0.0486, 0.5379], ["O", 0.2194, 0.9992, 0.2009], ["O", 0.9733, 0.2805, 0.5484], ["O", 0.4064, 0.3758, 0.5684], ["Sn", 0.202, 0.5409, 0.9923], ["O", 0.7694, 0.0612, 0.5674], ["Sc", 0.1306, 0.6345, 0.348], ["O", 0.8427, 0.5086, 0.5919], ["Sn", 0.4023, 0.3443, 0.743], ["O", 0.0268, 0.5446, 0.233], ["O", 0.3726, 0.1978, 0.1239], ["Sn", 0.183, 0.8336, 0.1449], ["O", 0.4756, 0.0803, 0.3277], ["O", 0.5758, 0.7416, 0.4734], ["Sn", 0.6393, 0.359, 0.9689], ["O", 0.0868, 0.3602, 0.3807], ["Sc", 0.5682, 0.0283, 0.4881], ["O", 0.1994, 0.2324, 0.5866], ["Sc", 0.766, 0.9197, 0.711], ["O", 0.0665, 0.4311, 0.0164], ["Sn", 0.3049, 0.0811, 0.6048], ["O", 0.8712, 0.6906, 0.0376], ["O", 0.52, 0.7654, 0.2546], ["Sn", 0.0878, 0.3837, 0.1943], ["Sc", 0.9129, 0.6987, 0.2124], ["Sn", 0.3141, 0.1253, 0.2783], ["O", 0.6044, 0.9304, 0.6403], ["Sc", 0.107, 0.337, 0.7107], ["Sc", 0.9669, 0.2981, 0.9391], ["O", 0.5654, 0.7169, 0.991], ["O", 0.8436, 0.8384, 0.3191], ["O", 0.0221, 0.1927, 0.7899], ["O", 0.2553, 0.3171, 0.8324], ["Sc", 0.0426, 0.0342, 0.8964], ["O", 0.3216, 0.836, 0.0247], ["O", 0.2997, 0.7167, 0.2333], ["Sn", 0.435, 0.7074, 0.1134], ["Sc", 0.2472, 0.3977, 0.4786], ["O", 0.9891, 0.0792, 0.3154], ["O", 0.0962, 0.731, 0.6308], ["O", 0.5706, 0.3229, 0.7986], ["Sc", 0.2781, 0.1908, 0.9659], ["Sc", 0.614, 0.0827, 0.2165], ["O", 0.6633, 0.96, 0.3658], ["Sc", 0.0406, 0.8996, 0.6503], ["O", 0.9034, 0.0978, 0.9993], ["O", 0.174, 0.4737, 0.6152], ["Sc", 0.6291, 0.1879, 0.7032], ["O", 0.3678, 0.5995, 0.9862], ["O", 0.5604, 0.5005, 0.4186], ["O", 0.8745, 0.8274, 0.6043], ["O", 0.3653, 0.6941, 0.5504], ["Sn", 0.8985, 0.1553, 0.654], ["Sn", 0.6753, 0.7889, 0.3369], ["O", 0.6592, 0.9567, 0.1096], ["O", 0.8017, 0.3464, 0.9147], ["O", 0.5758, 0.2001, 0.526], ["O", 0.1115, 0.1804, 0.0058], ["O", 0.7101, 0.4339, 0.1151], ["Sn", 0.0489, 0.0942, 0.1523], ["Sc", 0.9208, 0.4411, 0.4559], ["O", 0.98, 0.414, 0.793], ["O", 0.4675, 0.3695, 0.9988], ["O", 0.4843, 0.5395, 0.1991], ["O", 0.9531, 0.275, 0.1455], ["O", 0.6963, 0.0729, 0.8172], ["Sn", 0.4189, 0.3701, 0.1661], ["O", 0.2448, 0.0394, 0.9011], ["Sc", 0.9318, 0.6623, 0.6033], ["Sc", 0.8135, 0.4492, 0.7574], ["O", 0.7636, 0.1371, 0.2931], ["Sc", 0.7888, 0.2817, 0.1989], ["O", 0.9898, 0.6066, 0.447], ["Sc", 0.8442, 0.0054, 0.3993], ["O", 0.2549, 0.4397, 0.1404], ["O", 0.9275, 0.9991, 0.7544], ["O", 0.797, 0.3975, 0.3368], ["O", 0.6732, 0.1944, 0.0641], ["Sn", 0.5106, 0.3328, 0.435], ["O", 0.3859, 0.5199, 0.758], ["O", 0.236, 0.087, 0.4325], ["Sn", 0.4894, 0.7994, 0.6193], ["O", 0.1586, 0.2158, 0.2376], ["O", 0.6508, 0.532, 0.8833], ["O", 0.5729, 0.3166, 0.2655], ["O", 0.8636, 0.6428, 0.8017], ["Sn", 0.6547, 0.4937, 0.2673], ["O", 0.0865, 0.8545, 0.844], ["O", 0.2796, 0.5459, 0.3963], ["Sc", 0.4285, 0.6478, 0.3887], ["O", 0.7456, 0.6412, 0.2706], ["O", 0.4101, 0.9563, 0.5427], ["Sc", 0.2387, 0.6271, 0.6745], ["O", 0.7768, 0.2787, 0.6874], ["O", 0.0527, 0.9384, 0.0628], ["O", 0.1224, 0.6889, 0.0477], ["Sn", 0.0802, 0.1786, 0.4391], ["O", 0.5929, 0.7119, 0.746], ["O", 0.3655, 0.763, 0.7742], ["Sn", 0.2642, 0.8764, 0.8532], ["O", 0.7679, 0.866, 0.8897]]}, "run_times": ["r²SCAN and HSE06 on the channel's crystal in our DFT code (8 atoms): 26 s on 16 vCPUs (Intel Xeon).", "melt, quench and vibrations of the glass with PET-MAD, 6 runs (110 atoms): 2,367 to 4,949 s each on 4 vCPUs (AMD EPYC).", "r²SCAN relaxation of the glass in our DFT code, 6 runs (110 atoms): 185 to 1,303 s each on 16 vCPUs (AMD EPYC, Intel Xeon).", "levels of the glass in our DFT code, once with HSE06 and twice with dielectric-dependent PBE0, 6 runs (110 atoms): 324 to 819 s each on 16 vCPUs (AMD EPYC, Intel Xeon).", "melt and quench of the insulator on the channel with PET-MAD, 10 runs (225 atoms): 967 to 1,393 s each on 16 vCPUs (AMD EPYC).", "r²SCAN relaxation of the stack in our DFT code, 10 runs (225 atoms): 146 to 430 s each on 16 vCPUs (AMD EPYC, Intel Xeon)."]}